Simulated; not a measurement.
{"formula": "Ba2Ti3O8", "space_group": "C2/m", "property": "relaxed structure and formation energy", "method": {"name": "r²SCAN", "program": "dft", "known_error": "On oxides and halides in our tests, it missed measured formation enthalpies by 0.07 eV per atom and volumes by 1% on average. Its competing phases and elements may have used any of our builds. Put on one zero, their energies agreed within 0.13 meV per atom in nine of ten, but about one magnetic run in fifty ended in another state."}, "notes": ["A learned potential took the relaxation's first steps, and DFT finished it. No distortion of lower symmetry was looked for, except any that an order of spins or orbitals brings, so the crystal may be unstable against one.", "The hull is built from a list of measured and predicted phases of these elements, in the same method. Most of those were relaxed by a learned potential and then loosely by DFT, which in a few left the potential's cell as it was.", "In our tests the cohesive energies of 22 transition metals missed by 0.4 eV per atom on average, and a compound carries its elements' errors in proportion.", "A label such as Ti1 counts that element's sites, in the structure's order.", "The formation energy is relative to bcc Ba, ω-Ti (lower in r²SCAN than its usual form) and O₂ molecules.", "In a wide-gap oxide of Ti, V, Nb, Ta, Mo or W, the gap in r²SCAN is typically 0 to 15% below the measured edge of absorption, by our tests."], "values": {"formation_energy_eV_per_atom": -3.324, "energy_above_hull_meV_per_atom": 77, "cohesive_energy_eV_per_atom": 6.47, "band_gap_eV": 3.09, "gap_is_direct": false, "least_direct_gap_eV": 3.12, "density_g_per_cm3": 4.83, "volume_Å3_per_atom": 14.44, "magnetic_order": "none", "dimensions_of_bonding": 3, "is_polar": false, "nearest_neighbours_Å": {"Ti–O": 1.92, "Ba–O": 2.55}, "neighbours": {"Ba": "6 O at 2.55 to 2.80 Å [distorted BaO₆ trigonal prism; 1 more O at 3.39 Å]", "Ti1": "6 O (4 at 1.96 and 2 at 1.98 Å) [TiO₆ octahedron, angles 82 to 98°]", "Ti2": "6 O (2 at 1.92, 2 at 1.93 and 2 at 2.15 Å) [TiO₆ octahedron, uneven bonds, angles 78 to 103°]", "O1": "3 Ti (1 at 1.98 and 2 at 2.15 Å) and 1 Ba at 2.63 Å", "O2": "2 Ti at 1.92 Å (99° apart) and 1 Ba at 2.57 Å", "O3": "2 Ti at 1.93 and 1.96 Å (104° apart) and 2 Ba at 2.55 and 2.80 Å"}, "shortest_distances_of_other_pairs_Å": {"Ti–Ti": 2.92, "Ba–Ti": 3.68, "Ba–Ba": 3.75}, "lowest_mixture_of_other_formulas": [{"formula": "BaTiO3", "space_group": "R3m", "share_of_atoms": 0.598, "formation_energy_eV_per_atom": -3.408, "structure_is_from": "the Materials Project"}, {"formula": "Ba4Ti13O30", "space_group": "Cmce", "share_of_atoms": 0.402, "formation_energy_eV_per_atom": -3.389, "structure_is_from": "the Materials Project"}], "energy_above_that_mixture_meV_per_atom": 77}, "measured": ["Measured on Ba2Ti3O8 (phase not stated): density 5.91 g/cm³."], "structure": {"cell": {"a": 12.451, "b": 6.184, "c": 5.179, "beta": 109.71}, "sites": [["Ba", "4i", 0.2776, 0, 0.8266], ["Ti", "2a", 0, 0, 0], ["Ti", "4h", 0, 0.264, 0.5], ["O", "4i", 0.09, 0, 0.3957], ["O", "4i", 0.4026, 0, 0.5192], ["O", "8j", 0.0881, 0.2157, 0.8802]], "relaxed_in": "r²SCAN", "before_relaxation": {"source": "a calculated one from the Alexandria database", "space_group": "C2/m", "cell": {"a": 12.554, "b": 6.263, "c": 5.232, "beta": 109.84}, "sites": [["Ba", "4i", 0.2779, 0, 0.826], ["Ti", "2a", 0, 0, 0], ["Ti", "4h", 0, 0.2643, 0.5], ["O", "4i", 0.0903, 0, 0.3947], ["O", "4i", 0.4028, 0, 0.5195], ["O", "8j", 0.0885, 0.215, 0.8797]]}}, "notes_on_the_results": {"notes": ["Through its 6 O, Ba shares edges with 2 Ba and 3 Ti, and corners with 7 Ti. Through its 6 O, Ti1 shares edges with 2 Ba and 4 Ti, and corners with 6 Ba. Through its 6 O, Ti2 shares edges with 2 Ba and 4 Ti, and corners with 4 Ba.", "Learned potentials relaxed some other structures of this formula and put them higher, and DFT didn't calculate them. The nearest is in space group P4/mmm, and is estimated to lie about 135 meV per atom higher.", "The relaxed crystal is itself among the listed phases, one built by analogy.", "No moments survive from a start with parallel spins.", "The band gap is indirect, from a point near k = (0, 0.28, 0) to Γ. At their nearest, the two edges' k-points lie 0.28 Å⁻¹ apart. The least direct gap lies at Γ. Here k is in the reciprocal axes of the conventional cell."]}, "run_times": {"relaxation_and_ground_state": ["The learned potential PET-MAD, first guess at the structure, which DFT may not use (13 atoms): 12 s on 4 vCPUs (AMD EPYC).", "r²SCAN single point, 2 runs (13 atoms): 11 s (48 k-points, spin-polarised) and 13 s (192 k-points) on 4 vCPUs (AMD EPYC).", "r²SCAN relaxation (13 atoms, 48 k-points, 6 steps): 12 s on 4 vCPUs (AMD EPYC).", "r²SCAN single point with band energies (13 atoms, 48 k-points, bands at 117 k-points): 6 s on 16 vCPUs (AMD EPYC).", "r²SCAN single point with band energies, 2 runs (13 atoms, 48 k-points): 5 s (bands at 14 k-points) and 6 s (bands at 15 k-points) on 4 vCPUs (AMD EPYC).", "Together these used 5.5 vCPU-minutes."]}}